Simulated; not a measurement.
{"formula": "KMn3AlO8", "space_group": "Cm", "property": "relaxed structure and formation energy", "method": {"name": "r²SCAN+U (U = 1.7 eV on Mn)", "program": "dft", "known_error": "On oxides and halides with a U in our tests, it missed measured formation enthalpies by 0.03 eV per atom and volumes by 1% on average. Its competing phases and elements may have used any of our builds. Put on one zero, their energies agreed within 0.13 meV per atom in nine of ten, but about one magnetic run in fifty ended in another state."}, "notes": ["A learned potential took the relaxation's first steps, and DFT finished it. No distortion of lower symmetry was looked for, except any that an order of spins or orbitals brings, so the crystal may be unstable against one.", "The hull is built from a list of measured and predicted phases of these elements, in the same method. Most of those were relaxed by a learned potential and then loosely by DFT, which in a few left the potential's cell as it was.", "The energies of the metals with a U, and of O₂, F₂ and Cl₂, each have a shift that is fitted to measured formation enthalpies.", "A label such as Mn1 counts that element's sites, in the structure's order.", "The formation energy is relative to bcc K, Mn's fitted energy, fcc Al and O₂'s fitted energy.", "Our list of phases has no other structure of this formula, so none was compared.", "Its gap is called direct or indirect in the zone of the magnetic cell, which is twice as large as the crystal's primitive cell and folds its bands.", "In our tests on oxides, the gap in r²SCAN with a U missed measured ones by 0.5 eV on average, and was about as often too wide as too narrow.", "r²SCAN+U can choose the wrong magnetic order, or give one to a crystal that really has none."], "values": {"formation_energy_eV_per_atom": -2.246, "energy_above_hull_meV_per_atom": 0, "band_gap_eV": 2.19, "gap_is_direct": true, "least_direct_gap_eV": 2.19, "density_g_per_cm3": 4.42, "volume_Å3_per_atom": 10.37, "magnetic_order": "antiferromagnetic", "kind_of_order_is_decided_in_this_method": true, "net_moment_μB_per_formula_unit": 0.0, "dimensions_of_bonding": 3, "is_polar": true, "nearest_neighbours_Å": {"Mn–O": 1.82, "Al–O": 1.86, "K–O": 2.82}, "neighbours": {"K": "12 O at 2.82 to 3.36 Å and 2 K at 2.87 Å", "Mn1, Mn2 and Mn3": "6 O at 1.82 to 1.96 Å [MnO₆ octahedron, angles 82 to 100°]", "Al": "6 O at 1.86 to 1.96 Å [AlO₆ octahedron, angles 81 to 101°]", "O1": "1 Al at 1.87 Å, 2 Mn at 1.88 Å and 1 K at 3.27 Å", "O2 and O7": "3 Mn at 1.92 to 1.96 Å and 2 K at 2.84 to 2.85 Å", "O3": "1 Mn at 1.82 Å, 2 Al at 1.86 Å and 1 K at 3.27 Å", "O4": "1 Mn at 1.87 Å, 2 Al at 1.93 Å and 2 K at 2.82 Å", "O5": "2 Mn at 1.90 Å, 1 Al at 1.96 Å and 2 K at 2.87 Å", "O6": "3 Mn (1 at 1.87 and 2 at 1.90 Å) and 1 K at 3.19 Å", "O8": "3 Mn (2 at 1.87 and 1 at 1.93 Å)"}, "shortest_distances_of_other_pairs_Å": {"Mn–Mn": 2.87, "Al–Al": 2.87, "Mn–Al": 2.87, "K–Mn": 3.53, "K–Al": 3.53}, "lowest_mixture_of_other_formulas": [{"formula": "KMn6O12", "space_group": "C2/m", "share_of_atoms": 0.531, "formation_energy_eV_per_atom": -1.947, "structure_is_from": "the Materials Project"}, {"formula": "K2Mn3O7", "space_group": "P-1", "share_of_atoms": 0.252, "formation_energy_eV_per_atom": -1.939, "structure_is_by_analogy": true}, {"formula": "KAl11O17", "space_group": "P6_3/mmc", "share_of_atoms": 0.203, "formation_energy_eV_per_atom": -3.338, "structure_is_from": "the Materials Project"}, {"formula": "O2", "share_of_atoms": 0.014}], "energy_above_that_mixture_meV_per_atom": -46}, "structure": {"cell": {"a": 13.647, "b": 2.872, "c": 9.711, "beta": 134.91}, "sites": [["K", "2a", 0, 0, 0], ["Mn", "2a", 0.1598, 0, 0.8254], ["Mn", "2a", 0.3375, 0, 0.48], ["Mn", "2a", 0.6707, 0, 0.5167], ["Al", "2a", 0.853, 0, 0.1866], ["O", "2a", 0.0467, 0, 0.3795], ["O", "2a", 0.3037, 0, 0.6457], ["O", "2a", 0.3353, 0, 0.2903], ["O", "2a", 0.3492, 0, 0.0504], ["O", "2a", 0.6547, 0, 0.9485], ["O", "2a", 0.6724, 0, 0.7108], ["O", "2a", 0.7034, 0, 0.354], ["O", "2a", 0.9608, 0, 0.6176]], "relaxed_in": "r²SCAN+U (U = 1.7 eV on Mn)", "before_relaxation": {"source": "a guess, made by putting other elements into another crystal's structure, and relaxing or resizing it with learned potentials", "space_group": "Cm", "cell": {"a": 13.685, "b": 2.865, "c": 9.68, "beta": 134.81}, "sites": [["K", "2a", 0, 0, 0], ["Mn", "2a", 0.1597, 0, 0.8253], ["Mn", "2a", 0.3382, 0, 0.4806], ["Mn", "2a", 0.6703, 0, 0.515], ["Al", "2a", 0.8534, 0, 0.1858], ["O", "2a", 0.0469, 0, 0.3778], ["O", "2a", 0.3028, 0, 0.6446], ["O", "2a", 0.3378, 0, 0.2924], ["O", "2a", 0.3488, 0, 0.0496], ["O", "2a", 0.6558, 0, 0.9504], ["O", "2a", 0.6732, 0, 0.7114], ["O", "2a", 0.7042, 0, 0.3535], ["O", "2a", 0.9614, 0, 0.6211]]}}, "notes_on_the_results": {"notes": ["Through its 6 O, Mn1 shares edges with 2 Mn and 2 Al, and corners with 4 Mn (Mn–O–Mn 130 to 131°). Through their 6 O, Mn2 and Mn3 each share edges with 4 Mn, and corners with 2 Mn (Mn–O–Mn 130 to 131°) and 2 Al. Through its 6 O, Al shares edges with 2 Mn and 2 Al, and corners with 4 Mn. That count leaves out K.", "The relaxed crystal is itself among the listed phases, one built by analogy with a form of KAlTi₃O₈.", "Occupations of the d shells' natural orbitals, out of 1 for each spin, with U = 1.7 eV on Mn: Mn1, majority 0.99 × 3, 0.50, 0.47 and minority 0.33 × 2, 0.13, 0.12, 0.10; Mn2, majority 0.99 × 3, 0.49, 0.47 and minority 0.33, 0.32, 0.15, 0.13, 0.10; Mn3, majority 0.99 × 3, 0.49 × 2 and minority 0.33, 0.32, 0.14, 0.13, 0.10."]}, "run_times": {"relaxation_and_ground_state": ["The learned potential PET-OMat, first guess at the structure, which DFT may not use (13 atoms): 10 s on 4 vCPUs (Intel Xeon).", "r²SCAN+U single point, 8 runs (13 atoms): from 8 s (81 k-points, spin-polarised, light settings) to 17 s (96 k-points, spin-polarised, light settings) on 4 vCPUs, summing to 89 s.", "r²SCAN+U single point, 24 runs (spin-polarised): from 9 s (26 atoms, 40 k-points, light settings) to 39 s (26 atoms, 160 k-points) on 16 vCPUs, summing to 6.4 min.", "r²SCAN+U relaxation, 3 runs (spin-polarised): from 22 s (26 atoms, 48 k-points, 6 steps) to 35 s (13 atoms, 81 k-points, 7 steps) on 16 vCPUs (Intel Xeon), summing to 83 s.", "r²SCAN+U single point with band energies, 2 runs (26 atoms, 160 k-points, spin-polarised): 50 s (bands at 47 k-points) and 75 s (bands at 73 k-points) on 16 vCPUs (Intel Xeon).", "Together these used 2.7 vCPU-hours."]}}